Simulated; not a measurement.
{"property": "migration barrier of a dopant or an impurity", "host": "SiO2", "host_structure": "α-quartz", "guest": "Ga", "defect": "interstitial Ga", "charge": 1, "unpaired_electrons": 0, "choice_of_charge": "A rough first look in r²SCAN tried the charges +3 and +1. This one was taken as the lowest of those over part of the gap. It needn't be the stable one at a given Fermi level.", "definition": "The highest point of the lowest path that was found on which the guest can travel without end in at least one direction, counted from the defect's lowest form (a form is a relaxed local minimum), at a fixed charge and spin. As for diffusion in equilibrium, the path needn't pass through that form, though a guest that starts there has to get out of it first. The guest may take a host atom's site while that atom stays beside it (within 3.3 Å for the lowest form, unless the path has a lower one, and about 4.7 Å on the way, or 0.3 Å more in the larger cell). It leaves out the energy to form the defect, and any trapping at others.", "method": "Plane-wave PAW DFT in our DFT code, on the host's r²SCAN lattice, with the supercell fixed and all atoms free. Forms were relaxed from many starts and joined by climbing-image elastic bands, in r²SCAN at 420 eV, in 72 sites with one mean-value k-point. The search then went on from its low forms and hops in 243 sites with the Γ point. In all it took 61 relaxations and 26 bands in r²SCAN. r²SCAN's barrier is from single points on the deciding structures, at 520 eV with one mean-value k-point. HSE06's adds to each of those the change from r²SCAN to HSE06 in the 72-site cell, where both relaxed the forms and the bands. HSE06 had no search of its own. The barrier has no spin polarisation. Single points at 420 eV, with the searches' k-points, then tested the lowest form and the highest saddle against r²SCAN's triplet and, if that lay under 2.5 eV above, against a start with opposite spins. Warnings about magnetism can come from those. A charged cell has a uniform background, and no correction, which would nearly cancel in a barrier. There is no zero-point, thermal, spin–orbit or added dispersion term.", "known_errors": "Against measured barriers of interstitials, r²SCAN missed 13 in covalent semiconductors, mostly silicon, by 0.11 eV on average (at worst 0.75 too low); 5 of H, Li and He in TiO₂, SnO₂ and In₂O₃ by 0.42 eV on average (at worst 1.15 too low); and 10 loosely measured ones, most in nitrides, by 0.43 eV on average (at worst 1.15 too low). HSE06 did about as well. None was of a halogen or in HfO₂, ZrO₂ or Al₂O₃, and a measured barrier can include trapping or be along a harder direction. The search can miss a lower form or path. A second one, with other random starts and twice the effort, moved 3 of 97 barriers by over 0.1 eV. VASP, on the same structures, came within 0.02 eV of 18 r²SCAN barriers of closed-shell defects in hosts with a gap, on average, and 0.11 at worst.", "migration_barrier_eV": {"r2SCAN": 0.11, "HSE06": 0.12}, "r2SCAN_barrier_is_for_travel": "along [0 0 1]", "directions": {"about": "These are r²SCAN's as relaxed, and those by extent count from form A. Directions and planes are in the conventional cell, and stand for their equivalents, which together may span more dimensions than one path does. All but the lowest had a lighter search, and so are upper bounds.", "r2SCAN_barriers_by_extent_of_travel_eV": {"along [0 0 1]": 0.11, "in all three dimensions": 1.06}}, "path": {"about": "Structures and energies here are r²SCAN's as relaxed, before the final single points, and energies count from form A. A letter stands for all of a form's copies by symmetry, and a hop may be taken either way. Up to five of the lowest forms are listed, with those on the path. Other atoms than those named may lie well off their sites.", "forms": {"A": {"r2SCAN_energy_eV": 0.0, "is": "Ga between the sites. Nearest to the guest are 2 O at 2.30 Å, 4 O at 2.61 to 2.66 Å and 1 Si at 2.87 Å."}}, "hops": [{"hop": 1, "between": ["A", "A"], "largest_moves": "Ga by 2.0 Å", "r2SCAN_energies_along_it_eV": [0.0, 0.06, 0.11, 0.07, 0.02, 0.0], "is_the_highest": true}], "a_sequence_of_hops_that_repeats": [1], "at_the_highest_saddle": "Nearest to the guest are 2 O at 2.26 Å and 2 O at 2.46 Å."}, "r2SCAN_as_relaxed_by_sites_in_the_supercell_eV": {"72": 0.05, "243": 0.11, "72, for the larger cell's form and saddle": 0.05}, "structures": {"about": "The cells are the host's r²SCAN ones. The atoms are those within 4.5 Å of the guest, in Å from it, as r²SCAN relaxed them. The saddle needn't lie beside the lowest form.", "space_group": "P3_221 (154)", "conventional_cell_ang": [[4.921, 0.0, 0.0], [-2.46, 4.262, 0.0], [0.0, 0.0, 5.416]], "supercell_ang": [[-7.381, 12.785, 0.0], [-7.381, -12.785, 0.0], [0.0, 8.523, 16.249]], "lowest_form": ["Ga 0.00 0.00 0.00", "O -0.40 -2.26 -0.07", "O -0.40 2.26 0.06", "O 0.88 -1.32 2.07", "O 0.88 1.32 -2.07", "O -2.08 0.77 1.45", "O -2.08 -0.77 -1.46", "Si 0.82 -2.56 1.00", "Si 0.82 2.56 -1.01", "Si -1.80 2.29 0.89", "Si -1.80 -2.29 -0.90", "O 2.61 0.59 1.51", "O 2.61 -0.59 -1.51", "Si 1.76 -0.09 2.71", "Si 1.76 0.09 -2.72", "O 2.19 2.61 -0.18", "O 2.19 -2.61 0.18", "O 0.78 1.03 3.33", "O 0.78 -1.03 -3.33", "Si 3.19 2.00 0.94", "Si 3.19 -2.00 -0.94", "O -2.91 2.73 -0.15", "O -2.91 -2.73 0.15", "Si -3.03 0.07 2.61", "Si -3.03 -0.07 -2.62", "O -1.70 3.26 2.15", "O -1.70 -3.26 -2.16", "O -2.08 -0.60 3.74", "O -2.08 0.60 -3.74", "O 0.47 -3.93 1.74", "O 0.47 3.93 -1.75"], "highest_saddle": ["Ga 0.00 0.00 0.00", "O 0.04 -2.16 0.67", "O -1.89 -1.04 -0.68", "O 0.40 2.14 1.15", "O 1.65 1.42 -1.15", "Si -1.42 -2.46 0.00", "O -1.48 0.70 2.41", "O 1.35 -0.93 -2.41", "Si 1.49 2.58 0.00", "Si -1.09 2.17 1.82", "Si 2.43 0.14 -1.82", "Si 1.24 -2.40 1.79", "Si -2.70 -0.13 -1.80", "O 1.28 -1.11 2.78", "O -1.60 0.55 -2.78", "O -2.13 2.53 0.65", "O 3.26 -0.58 -0.65", "O -3.51 1.01 -1.02", "O 2.63 -2.54 1.02", "O -2.39 -2.87 1.18", "O -1.29 -3.51 -1.18", "O -1.00 3.05 -2.34", "O 3.14 0.66 2.34", "O 0.95 3.90 -0.72", "O 2.91 2.77 0.72", "Si 2.24 -0.01 3.50", "Si -1.13 1.93 -3.51", "Si -3.60 2.22 0.04", "Si 3.73 -2.01 -0.05", "Si -2.49 0.06 3.54", "Si 1.30 -2.13 -3.54"]}, "warnings_in_any_run_including_those_set_aside": {"cutoff_below_recommended": "The cutoff of 420 eV is below the recommended 500 eV.", "neb_end_point": "The first end point is at least 0.036 eV higher than another geometry on the same side of the energy maximum, so the barrier from this end point is underestimated."}, "run_times": ["a first look at one charge, with several r²SCAN relaxations side by side, in our DFT code (73 atoms): 82 s on 16 vCPUs (AMD EPYC).", "a stretch of the search, which is many r²SCAN relaxations and elastic bands, in our DFT code, 2 runs (73 to 244 atoms): 1,287 to 1,342 s each on 16 vCPUs (AMD EPYC).", "r²SCAN single point, in our DFT code, 2 runs (73 atoms): 13 to 14 s each on 16 vCPUs (AMD EPYC).", "r²SCAN single point, at the higher cutoff and on the finer mesh, in our DFT code, 2 runs (244 atoms): 32 to 55 s each on 16 vCPUs (AMD EPYC).", "relaxations in r²SCAN and then in HSE06, in our DFT code (73 atoms): 38 s on 16 vCPUs (AMD EPYC).", "elastic bands in r²SCAN and then in HSE06, with their ends' relaxations, in our DFT code (73 atoms): 183 s on 16 vCPUs (AMD EPYC).", "HSE06 single point, in our DFT code (73 atoms): 34 s on 16 vCPUs (AMD EPYC).", "r²SCAN single points that test a closed shell against spin-polarised states, in our DFT code, 3 runs (73 to 244 atoms): 42 to 129 s each on 16 vCPUs (AMD EPYC)."]}